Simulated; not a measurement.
{"formula": "Fe11O12", "space_group": "P-1", "property": "lattice thermal conductivity", "of": {"temperature_K": 300}, "method": {"name": "the phonons' Boltzmann equation with three-phonon, four-phonon and isotope scattering but none by spins, and wave-like tunnelling between branches, on forces from r²SCAN+U", "program": "The DFT code, phono3py 4.13 and FourPhonon 1.3, with our own scripts for the force constants", "known_error": "Our test against measurement left out runs that failed such a check."}, "notes": ["The forces are those of the antiferromagnetic state that was calculated, at 0 K. Heat that the spins carry is left out, and so is their scattering of phonons. That scattering would lower the lattice's part, above all where the spins are disordered. In our test at 300 K, MnF₂, MnO and MnTe, and NiO and Fe₂O₃ with a U, came out at 0.7 to 1.4 times their measured conductivities, but Cr₂O₃ at 3.4 times.", "This cell is nearly made up of copies of a smaller one, whose branches it folds together, so tunnelling's share isn't settled. In our test, on structures that a learned potential relaxed and with its forces, practically pure MgO, Si and AlN in cells of 16 to 64 atoms got 11 to 25% less conductivity than in their own cells, and up to 22% of it counted as tunnelling, against under 1%.", "An element's sites are numbered in the order in which the structure lists them.", "Wavevectors q are in the reciprocal axes of the conventional cell.", "The remaining notes are on the crystal's structure and ground state.", "In our tests on oxides, the gap in r²SCAN with a U missed measured ones by 0.5 eV on average, and was about as often too wide as too narrow.", "r²SCAN+U can choose the wrong magnetic order, or give one to a crystal that really has none."], "caution": "Some of these results are doubtful; see the notes after them.", "values": {"conductivity_W_per_m_K": null}, "structure": {"cell": {"a": 6.153, "b": 6.776, "c": 6.714, "alpha": 72.2, "beta": 63.88, "gamma": 76.33}, "sites": [["Fe", "1a", 0, 0, 0], ["Fe", "2i", 0.0908, 0.3165, 0.1711], ["Fe", "2i", 0.1719, 0.6724, 0.3316], ["Fe", "2i", 0.2678, 0.9974, 0.4784], ["Fe", "2i", 0.3375, 0.3247, 0.6823], ["Fe", "2i", 0.4074, 0.6807, 0.8423], ["O", "2i", 0.0568, 0.6566, 0.0777], ["O", "2i", 0.0848, 0.9947, 0.2646], ["O", "2i", 0.2276, 0.3453, 0.4137], ["O", "2i", 0.2946, 0.6639, 0.5949], ["O", "2i", 0.3824, 0.9866, 0.7466], ["O", "2i", 0.4549, 0.358, 0.9158]], "relaxed_in": "r²SCAN+U (U = 2.5 eV on Fe)", "starting_structure": "a calculated one from the Materials Project"}, "ground_state": {"method": "r²SCAN+U", "program": "dft", "energy_above_hull_meV_per_atom": 40, "magnetic_order": "antiferromagnetic"}, "notes_on_the_results": {"notes": ["Those differ slightly, which adds to the error of any difference between the runs, and can by itself fail a check.", "The conductivity isn't settled, since the fitted force constants miss the cubic forces by 28.5%, where the limit is 25%. That is a failure of the fit, which in a magnet or a metal can come of the electrons changing their state as the atoms move.", "The solution itself came to 4.71 W/(m K), as a mean over directions. That and the figures below may be far off, and count as no values. The force constants were fitted to the forces in 68 randomly displaced supercells, with Born charges found by perturbation theory with PBEsol+U, on the crystal as relaxed in that, with a U of 3.5 eV on Fe.", "By direction, the solution came to 4.70 W/(m K) along a, 4.83 along b and 4.79 along c, and its principal values are 4.29, 4.87 and 4.97. The lowest lies 30° from the normal to b and c.", "The heat capacity is 3.33 MJ/(m³ K). In displacements as large as classical thermal motion's, the cubic forces are 20% of the harmonic ones. The strongest bonds set that figure, which says little of a loosely held atom. Over all the modes, most of which carry little heat, the phonons' widths are on average 3.8% of their frequencies. Four-phonon collisions make 5% of the scattering of those that carry the heat.", "Half of the heat is carried by phonons below 68 cm⁻¹, and nine tenths below 190, in a spectrum that reaches 569. Half is carried by free paths of over 28 nm, in modes that hold 0.59% of the heat capacity. Half is carried by phonons that are faster than 3.2 km/s, and half by those that live longer than 7.6 ps. These medians follow whichever modes still carry the heat, so more scattering can raise them.", "By frequency, in steps of 25 cm⁻¹ from zero, the shares of the heat are 7, 18, 32, 17, 10, 3, 2, 3, 3 and 2%, with 4% above 250. By branch, counted from the lowest at each wavevector, the first 6 carry 30, 22, 27, 2, 1 and 1%, and the other 63 together 16%.", "These are the 8 modes with the largest shares of the heat on this mesh of 343 wavevectors, each with its number of equivalent wavevectors, its frequency, speed and lifetime, and their joint share: branch 2 at q = (0, 1/7, 0), ×2, 24 cm⁻¹, 3.2 km/s, 80 ps, 3.6%; branch 3 at q = (0, 0, 1/7), ×2, 53 cm⁻¹, 6.5 km/s, 17 ps, 3.3%; branch 3 at q = (0, 1/7, 1/7), ×2, 62 cm⁻¹, 6.3 km/s, 18 ps, 3.1%; branch 1 at q = (0, 1/7, 0), ×2, 23 cm⁻¹, 3.1 km/s, 70 ps, 3.0%; branch 3 at q = (1/7, 1/7, 1/7), ×2, 67 cm⁻¹, 6.6 km/s, 11 ps, 2.3%; branch 3 at q = (1/7, 1/7, 0), ×2, 73 cm⁻¹, 6.6 km/s, 11 ps, 2.1%; branch 3 at q = (1/7, 0, 1/7), ×2, 63 cm⁻¹, 6.7 km/s, 9.0 ps, 1.9%; branch 3 at q = (1/7, 0, 0), ×2, 56 cm⁻¹, 6.4 km/s, 8.4 ps, 1.7%. The modes nearest Γ also stand for the longer waves that the mesh misses, so their shares, and those of the lowest frequencies, depend on the mesh.", "It would be 5% higher without four-phonon scattering, the same with one isotope of each element, and the same by relaxation times. Tunnelling between modes gives 17% of it, or 0.81 W/(m K), which is left out of the shares of the heat above. Our own correction for the longest sound waves, which phono3py's mesh samples poorly, gives 14% of the conductivity. In grains of 100 nm, whose walls scatter every phonon, it is 3.59 W/(m K), or 76% as much. That includes 0.81 W/(m K) of tunnelling, which was calculated again with the walls' scattering added to the modes' widths. Of the heat in those grains, tunnelling aside, half is carried below 80 cm⁻¹ and nine tenths below 212, and the lowest three branches carry 71%. With tunnelling, the conductivity within such a grain is 3.70 W/(m K) along a, 3.50 along b and 3.73 along c. Tunnelling isn't calculated again for the mean values without four-phonon scattering and with one isotope of each element, but is held at 0.81 W/(m K).", "By the fitted force constants, the lowest optical mode at Γ is 111 cm⁻¹, with 90% of its kinetic energy on Fe (30% on Fe1 and 28% on Fe2) and 10% on O; and the lowest mode of the waves that double the cell, at q = (0, 1/2, 0), is 70 cm⁻¹, with 79% of its kinetic energy on Fe (21% on Fe5 and 20% on Fe2) and 21% on O. A mode can be low because its atoms are heavy, so these shares needn't show which atom is held most loosely.", "A separate calculation of its harmonic spectrum, by frozen waves, found no imaginary mode at its own wavevectors.", "The remaining notes are on the crystal's structure and ground state.", "The lowest calculated mixture of competing phases rests on the fitted energy of Fe, with which that metal's compounds are usually off by 0.1 eV for each of its atoms, and seldom by over 0.3. Alloys and other metal-rich compounds of Fe are left out in r²SCAN+U, and one of them might lower the mixture."]}, "run_times": {"this_property": ["Drawing of randomly displaced supercells: 7 s on 4 vCPUs (Intel Xeon).", "r²SCAN+U single point, 69 runs (spin-polarised): from 3.0 min (138 atoms, 6 k-points) to 2.1 h (230 atoms, 6 k-points) on 16 vCPUs, summing to 22 h.", "r²SCAN+U single point, 3 runs (230 atoms, spin-polarised): from 22 min to 29 min (both of those: 8 k-points) on 32 vCPUs (Intel Xeon), summing to 78 min.", "r²SCAN+U single point, with its SCF unconverged (184 atoms, 6 k-points, spin-polarised): 1.8 h on 16 vCPUs (AMD EPYC).", "r²SCAN+U single point (184 atoms, 6 k-points, spin-polarised): 7.8 h on 32 vCPUs (Intel Xeon).", "r²SCAN+U single point, unfinished (230 atoms, 6 k-points, spin-polarised): 5.0 h on 32 vCPUs (Intel Xeon).", "PBEsol+U single point, 3 runs (46 atoms, spin-polarised): from 23 s (24 k-points) to 35 s (100 k-points) on 16 vCPUs, summing to 81 s.", "PBEsol+U search for the lowest filling of the orbitals (46 atoms, 9 k-points, spin-polarised, light settings): 2.2 min on 16 vCPUs (Intel Xeon).", "PBEsol+U relaxation (46 atoms, 24 k-points, spin-polarised, 7 steps): 47 s on 16 vCPUs (Intel Xeon).", "PBEsol+U single point with band energies, 2 runs (46 atoms, 100 k-points, spin-polarised): 1.8 min (bands at 114 k-points) and 1.9 min (bands at 60 k-points) on 16 vCPUs (Intel Xeon).", "PBEsol+U DFPT permittivity and Born charges with their ground state (46 atoms, 60 k-points, 144-point k-mesh for the field's response in a reduced basis, spin-polarised): 20 min on 32 vCPUs (AMD EPYC).", "phono3py and FourPhonon, phonon Boltzmann transport with three-phonon scattering and randomly sampled four-phonon processes, after a fit of force constants to given forces (23 atoms, 343 three-phonon q-points): 20 min on 16 vCPUs (Intel Xeon).", "Together these used 850 vCPU-hours."]}}